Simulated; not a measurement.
{"formula": "Ni2IrSn4", "space_group": "C2/m", "property": "orbital make-up of the electronic states", "method": {"name": "r²SCAN, with Löwdin's projections of the states", "program": "our DFT code", "known_error": "In our tests on 61 crystals, our DFT code and VASP agreed within 0.05 eV on a centre and 1 point on a share nine times in ten, but another choice of orbitals often changes a share by 10 to 60% of itself, and typically moves a centre by 0.1 eV, or by 0.3 for an early metal's d and 0.7 for a metal's p."}, "notes": ["Our DFT code projects the states on free atoms' orbitals, made orthogonal by Löwdin's method, and our own script averages over energy, so counts and shares are approximate.", "A shell's centre is the mean energy of the middle 80% of its filled states, over all its element's atoms, and its marks are the means around their 10% and 90% points. Its count includes its share of the bonds, so a formally empty shell has one too.", "Energies are from the Fermi level, and states are counted down to −12 eV, or −17 for Sn 5s and Sn 5p. A shell may have gaps between its marks, so its centre is a mean and needn't be a level. Weight in a distant band can pull a mark far out, and the centre too.", "Densities of states are of both spins, and are converged to about 5%, except beside narrow peaks and in dips. Those at the Fermi level are averaged over about 0.1 eV, so beside a steep edge they take in its tail.", "The rest of the states lies in shells that aren't named, such as most elements' outer s, or in no orbital, as between the atoms. Most metals' empty p shells aren't projected on, so their neighbours' counts and shares take in part of that weight.", "These states are calculated without spin–orbit coupling, which would split Ir 5d and Sn 5p."], "structure": {"cell": {"a": 12.42, "b": 4.092, "c": 5.299, "beta": 105.16}, "sites": [["Ni", "4i", 0.2195, 0, 0.3372], ["Ir", "2a", 0, 0, 0], ["Sn", "4i", 0.1758, 0, 0.8127], ["Sn", "4i", 0.4251, 0, 0.6764]], "relaxed_in": "r²SCAN", "starting_structure": "a calculated one from the Alexandria database"}, "values": {"filled_shells": {"Ni 3d": {"electrons_per_atom": 8.9, "centre_eV": -1.91, "lower_mark_eV": -3.4, "upper_mark_eV": -0.8}, "Ir 5d": {"electrons_per_atom": 8.2, "centre_eV": -2.71, "lower_mark_eV": -4.9, "upper_mark_eV": -1.0}, "Sn 5s": {"electrons_per_atom": 1.5, "centre_eV": -7.54, "lower_mark_eV": -10.3, "upper_mark_eV": -2.8}, "Sn 5p": {"electrons_per_atom": 2.6, "centre_eV": -3.64, "lower_mark_eV": -8.1, "upper_mark_eV": -0.8}}, "states_at_the_fermi_level_per_eV_per_atom": 0.46, "mean_states_per_eV_per_atom_in_ranges_from_the_fermi_level": {"−1.5 to 0 eV": 1.0, "−0.3 to 0 eV": 0.51, "0 to 0.3 eV": 0.43, "0 to 1.5 eV": 0.32}, "shares_at_the_fermi_level_percent": {"Sn 5p": 43, "Ni 3d": 32, "Ir 5d": 13, "Sn 5s": 7, "the rest": 6}, "states_at_the_fermi_level_per_eV_per_atom_of_its_element": {"Ni 3d": 0.5, "Ir 5d": 0.41, "Sn 5s": 0.054, "Sn 5p": 0.34}}, "ground_state": {"method": "r²SCAN", "program": "our DFT code", "energy_above_hull_meV_per_atom": 44, "magnetic_order": "none"}, "notes_on_the_results": {"notes": ["Within 1.5 eV of the Fermi level the density of states, per eV and atom and averaged over about 0.1 eV, is highest (1.94) at −1.40 eV. Within 1.5 eV of the Fermi level it is lowest (0.25) at +0.65 eV."]}, "run_times": {"this_property": ["Our DFT code, r²SCAN single point with density of states (7 atoms, 567 k-points, 3,757-point k-mesh for the density of states): 46 s on 16 vCPUs (AMD EPYC)."]}}